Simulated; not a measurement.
{"material": "SrCo2Si2", "space_group": "I4/mmm (139)", "method": "Plane-wave PAW DFT in our DFT code, on a perfect, fully ordered crystal, which may really be disordered, or stable only at another pressure or temperature. The main method, r²SCAN, relaxed it at 0 K within its space group, and searched its primitive cell for a lower electronic or magnetic state. Its Fermi surface is in r²SCAN, PBEsol, LAK (the meta-GGA of Lebeda, Aschebrock and Kümmel), HSE06 and r²SCAN with spin–orbit coupling, all from that structure and any moments, with no further search. Spin–orbit coupling is left out unless it's named. The interpolated bands were cut into sheets at a row of energies, for a thermal mean at 295 K, and Chambers's formula was summed over the electrons' semiclassical orbits on them, without magnetic breakdown. Except in any section on phonons, the scattering isn't calculated. Every state is assumed to have either the same mean free path λ or the same relaxation time, whose size then cancels from the weak-field Hall coefficient.", "definitions": "The Hall tensor R is that of E = (R B) × J, and is negative for electrons. Its mean is a third of its trace. The Hall density is 1/|eR|, from that mean, and counts the carriers only for a single round pocket. ρλ is the resistivity times an equal path, and its mean is that of the mean conductivity. The Hall mobility is the size of the mean R over the mean resistivity, so in an anisotropic metal it mixes directions. It's left out where the anisotropy is extreme, or puts it above the mobility for every choice of axes. The ballistic conductance is per area of the named plane. x lies along a, y in the plane of a and b, and z at right angles to both.", "tests": "Our tests, as shares of a Hall tensor's largest component (or of 0.5e-10 m³/C, if that is more), for assumed scattering: in the main method, finer meshes and sheets moved about 4,000 metals' tensors at 0 K by a median 0.3%, about one in 100 by over 10%, and the worst by 56%. Our own sum over the triangles stands in for the orbits where the usual sheets failed, where ρλ differs over tenfold between directions, or where the tensors at 0 and 295 K lie very far apart. In PBEsol, VASP with BoltzTraP2 repeated 131 cells of up to 8 atoms within a median 2.5% for equal paths and 5% for equal times, though a tenth were over about 20% off, and the worst 73%. The finer settings moved the mean transverse magnetoresistance at 100 T nm by a median 0.3% of itself and up to 20%, where it's over 0.001%. HSE06's k-mesh is twice as coarse as the others', and neither it nor the phonons' meshes were tested.", "lab_check": "Our Hall coefficients missed their lab check, which was fixed beforehand for equal paths. In 15 nonmagnetic compounds at room temperature, two of them silicides and none an aluminide, the main method's differed from the measured ones by a median 59%, with one sign wrong, and 5 of 14 elements' signs were wrong too. For equal times the compounds' differed by 57%, with no sign wrong. With the phonons' own scattering they differed by 39%, with no sign wrong, in the 14 that gave a value. Most of the measurements are of films or were read off figures, and three doubtful ones were left out. Other studies of three of our worst misses, which we looked for only afterwards, differ from those used by up to tenfold and lie nearer to ours, so these figures may overstate our errors up to twofold.", "series": ["Crystals in I4/mmm with 2 Co, 2 Si and 1 X in the primitive cell: Hall coefficients", "Crystals in I4/mmm with 2 Si, 1 Sr and 2 X in the primitive cell: Hall coefficients"], "doubts": ["Some of these results are doubtful; see the notes after them."], "with_the_phonons'_scattering": "Its phonons weren't calculated, so its stability is unchecked too.", "Hall_coefficient_at_295_K_for_assumed_scattering_1e-10_m3_C": {"r²SCAN": {"equal_mean_free_paths": {"field along a": 3.14, "field along c": -8.03, "mean": -0.584}, "equal_relaxation_times": {"field along a": 4.54, "field along c": -3.35, "mean": 1.91}}, "PBEsol": {"equal_mean_free_paths": {"field along a": 2.69, "field along c": -6.82, "mean": -0.481}, "equal_relaxation_times": {"field along a": 4.11, "field along c": -2.28, "mean": 1.98}}, "LAK": {"equal_mean_free_paths": {"field along a": 3.68, "field along c": -4.86, "mean": 0.835}, "equal_relaxation_times": {"field along a": 5.05, "field along c": -2.06, "mean": 2.68}}, "HSE06": {"equal_mean_free_paths": {"field along a": 3.98, "field along c": -4.62, "mean": 1.11}, "equal_relaxation_times": {"field along a": 5.63, "field along c": -2.05, "mean": 3.07}}, "r²SCAN with spin–orbit coupling": {"equal_mean_free_paths": {"field along a": 3.18, "field along c": -7.99, "mean": -0.543}, "equal_relaxation_times": {"field along a": 4.64, "field along c": -3.37, "mean": 1.97}}}, "its_mean_for_equal_paths": {"sign": "The methods disagree on its sign.", "range_across_methods_1e-10_m3_C": 1.69, "as_percent_of_their_mean_size": 240.0, "equal_times_give_the_opposite_sign_in": ["r²SCAN", "PBEsol", "r²SCAN with spin–orbit coupling"]}, "from_that_mean": {"LAK": {"sign": "as of holes", "Hall_density_1e22_per_cm3": 7.48, "Hall_density_per_atom": 1.24, "Hall_mobility_for_each_nm_of_path_cm2_V_s": 0.389}, "HSE06": {"sign": "as of holes", "Hall_density_1e22_per_cm3": 5.6, "Hall_density_per_atom": 0.926, "Hall_mobility_for_each_nm_of_path_cm2_V_s": 0.508}}, "by_band_in_r²SCAN_for_equal_paths": {"about": "The bands near the Fermi level, upwards in energy, but for those with next to no part. Two that a screw axis sticks together on a face of the zone count as one.", "bands": [{"percent_of_the_conductivity": 54.6, "part_of_the_mean_Hall_coefficient_1e-10_m3_C": 2.56}, {"percent_of_the_conductivity": 45.4, "part_of_the_mean_Hall_coefficient_1e-10_m3_C": -3.14}]}, "magnetoresistance": {"about": "The rise of the resistivity in a field, in % and to no finer than 0.001, for equal paths. It depends only on the field times the path. A mean is over fields and currents along x, y and z. These values have no lab check.", "transverse_mean": {"r²SCAN": {"100 T nm": 0.51, "1000 T nm": 15.0}, "PBEsol": {"100 T nm": 0.6, "1000 T nm": 17.0}, "LAK": {"100 T nm": 0.29, "1000 T nm": 10.0}, "HSE06": {"100 T nm": 0.21, "1000 T nm": 9.3}, "r²SCAN with spin–orbit coupling": {"100 T nm": 0.46, "1000 T nm": 15.0}}, "longitudinal_mean": {"r²SCAN": {"100 T nm": 0.085, "1000 T nm": 1.8}, "PBEsol": {"100 T nm": 0.1, "1000 T nm": 2.5}, "LAK": {"100 T nm": 0.054, "1000 T nm": 1.4}, "HSE06": {"100 T nm": 0.038, "1000 T nm": 1.0}, "r²SCAN with spin–orbit coupling": {"100 T nm": 0.067, "1000 T nm": 1.8}}, "in_r²SCAN_at_100_T_nm": {"field along x": {"current along x": 0.086, "current along y": 0.29, "current along z": 0.73}, "field along y": {"current along x": 0.29, "current along y": 0.086, "current along z": 0.73}, "field along z": {"current along x": 0.51, "current along y": 0.51, "current along z": 0.084}}}, "Fermi_surface": {"r²SCAN": {"rho_lambda_1e-16_ohm_m2": {"along a": 21.2, "along c": 17.4, "mean": 19.8}, "mean_speed_1e5_m_s": 5.48, "ballistic_conductance_1e15_S_m2": {"(001)": 0.383, "(100)": 0.347, "(110)": 0.353, "(101)": 0.374, "(111)": 0.361}}, "PBEsol": {"rho_lambda_1e-16_ohm_m2": {"along a": 19.9, "along c": 16.7, "mean": 18.7}, "mean_speed_1e5_m_s": 4.97, "ballistic_conductance_1e15_S_m2": {"(001)": 0.402, "(100)": 0.366, "(110)": 0.381, "(101)": 0.391, "(111)": 0.387}}, "LAK": {"rho_lambda_1e-16_ohm_m2": {"along a": 23.9, "along c": 17.7, "mean": 21.4}, "mean_speed_1e5_m_s": 5.82, "ballistic_conductance_1e15_S_m2": {"(001)": 0.374, "(100)": 0.315, "(110)": 0.316, "(101)": 0.342, "(111)": 0.325}}, "HSE06": {"rho_lambda_1e-16_ohm_m2": {"along a": 24.6, "along c": 18.0, "mean": 21.9}, "mean_speed_1e5_m_s": 7.41, "ballistic_conductance_1e15_S_m2": {"(001)": 0.367, "(100)": 0.299, "(110)": 0.307, "(101)": 0.333, "(111)": 0.319}}, "r²SCAN with spin–orbit coupling": {"rho_lambda_1e-16_ohm_m2": {"along a": 21.2, "along c": 17.4, "mean": 19.8}, "mean_speed_1e5_m_s": 5.45, "ballistic_conductance_1e15_S_m2": {"(001)": 0.383, "(100)": 0.347, "(110)": 0.352, "(101)": 0.373, "(111)": 0.36}}}, "at_0_K": {"Hall_coefficient_1e-10_m3_C": {"r²SCAN": {"equal_mean_free_paths": {"field along a": 3.14, "field along c": -8.07, "mean": -0.596}, "equal_relaxation_times": {"field along a": 4.53, "field along c": -3.48, "mean": 1.86}}}, "largest_change_of_a_component_with_finer_meshes_and_sheets_in_r²SCAN": {"equal_mean_free_paths": {"1e-10_m3_C": 0.004, "percent_of_the_largest_component": 0.0}, "equal_relaxation_times": {"1e-10_m3_C": 0.006, "percent_of_the_largest_component": 0.1}}}, "copper_calculated_likewise": {"Hall_coefficient_at_295_K_1e-10_m3_C": {"with_the_phonons'_scattering": {"r²SCAN": -0.399, "PBEsol": -0.389, "RPBE": -0.477}, "equal_mean_free_paths": {"r²SCAN": -0.357, "PBEsol": -0.358, "LAK": -0.35, "HSE06": -0.375}, "equal_relaxation_times": {"r²SCAN": -0.452, "PBEsol": -0.453, "LAK": -0.444, "HSE06": -0.472}}, "transverse_magnetoresistance_at_100_T_nm_percent": {"r²SCAN": 0.027, "PBEsol": 0.027, "LAK": 0.027, "HSE06": 0.028}}, "structure_in_r²SCAN": {"conventional_cell": {"lengths_A": [3.9042, 3.9042, 10.8529], "angles_deg": [90.0, 90.0, 90.0]}, "primitive_vectors_A": [[-1.9521, 1.9521, 5.4264], [1.9521, -1.9521, 5.4264], [1.9521, 1.9521, -5.4264]], "fractional_sites": [["Sr", 0.0, 0.0, 0.0], ["Co", 0.75, 0.25, 0.5], ["Co", 0.25, 0.75, 0.5], ["Si", 0.3513, 0.3513, 0.0], ["Si", 0.6487, 0.6487, 0.0]]}, "notes_on_the_results": {"doubts": ["In HSE06 the program warned of a possible lower state, with a gap or unpaired spins, though true metals can get that warning too. None was searched for.", "The mean Hall coefficient's sign depends on the scattering: r²SCAN's for equal paths is the opposite of that for equal times, and so may be wrong.", "In r²SCAN its bands' parts of the mean Hall coefficient for equal paths nearly cancel, so unequal scattering could change even its sign."]}, "run_times": ["r²SCAN relaxation of the crystal, with a search for lower electronic states, in our DFT code (5 atoms): 532 s on 32 vCPUs (Intel Xeon).", "r²SCAN Fermi sheets at 295 K, with their orbits in a magnetic field, in our DFT code (5 atoms): 161 s on 16 vCPUs (Intel Xeon).", "r²SCAN Fermi sheets at 0 K, with their orbits in a magnetic field, in our DFT code, 2 runs (5 atoms): 29 to 139 s each on 16 vCPUs (Intel Xeon).", "PBEsol Fermi sheets at 295 K, with their orbits in a magnetic field, in our DFT code (5 atoms): 68 s on 16 vCPUs (AMD EPYC).", "LAK Fermi sheets at 295 K, with their orbits in a magnetic field, in our DFT code (5 atoms): 81 s on 16 vCPUs (AMD EPYC).", "HSE06 Fermi sheets at 295 K, with their orbits in a magnetic field, in our DFT code (5 atoms): 106 s on 16 vCPUs (Intel Xeon).", "r²SCAN with spin–orbit coupling Fermi sheets at 295 K, with their orbits in a magnetic field, in our DFT code (5 atoms): 196 s on 16 vCPUs (Intel Xeon)."]}